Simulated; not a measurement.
{"formula": "CuSbTe2", "space_group": "Pna2_1", "property": "Bader charges", "method": {"name": "r²SCAN+rVV10, with Bader's analysis of the density", "program": "our DFT code", "known_error": "In our tests on over 100 crystals, our DFT code's and VASP's mean charges of an element differed by 0.01 e in the median, and by about 0.3 e at most, in perchlorates, where our DFT code's match a calculation with all the electrons."}, "notes": ["A Bader charge is not an oxidation state: in a salt it's usually smaller, and in an alloy it also counts how the atoms share the space.", "Our own script averages the atoms' charges, and gives any maximum of the density on a bond between two like atoms of a non-metal or metalloid to those atoms.", "The values leave out spin–orbit coupling.", "The remaining notes are on the crystal's structure and ground state.", "r²SCAN+rVV10 puts Cu's and Ag's filled d levels too high, so such a compound's gap is typically 0.6 to 1.1 eV too narrow, and can close.", "With spin–orbit coupling a gap in r²SCAN+rVV10 is usually too narrow, so it needn't be nearer the real one than the gap without."], "caution": "The crystal's structure or ground state is in some doubt; see the notes after the results.", "values": {"mean_charges_e": {"Cu": 0.21, "Sb": 0.53, "Te": -0.37}, "mean_basin_volumes_Å3": {"Cu": 16.3, "Sb": 30.1, "Te": 36.3}}, "structure": {"cell": {"a": 8.459, "b": 8.321, "c": 6.763}, "sites": [["Cu", "4a", 0.0635, 0.1297, 0], ["Sb", "4a", 0.1433, 0.5702, 0.0109], ["Te", "4a", 0.0236, 0.1492, 0.6274], ["Te", "4a", 0.1453, 0.6617, 0.6047]], "relaxed_in": "r²SCAN+rVV10", "starting_structure": "a calculated one from the Alexandria database"}, "ground_state": {"method": "r²SCAN+rVV10", "program": "our DFT code", "energy_above_hull_meV_per_atom": 101, "magnetic_order": "none"}, "notes_on_the_results": {"notes": ["The remaining notes are on the crystal's structure and ground state.", "Another structure of this formula, one built by analogy with a form of CuSbSe₂, in space group Pnma, lies 79 meV per atom below the crystal.", "The ground state's band edges weren't searched for again with spin–orbit coupling, so its gap with that may be too wide."]}, "run_times": {"this_property": ["Our DFT code, r²SCAN+rVV10 single point with Bader charges (16 atoms, 96 k-points): 32 s on 16 vCPUs (Intel Xeon)."]}}